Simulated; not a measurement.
{"formula": "Sc2RuGa", "space_group": "P4/mmm", "property": "orbital make-up of the electronic states", "method": {"name": "r²SCAN, with Löwdin's projections of the states", "program": "our DFT code", "known_error": "In our tests on 61 crystals, our DFT code and VASP agreed within 0.05 eV on a centre and 1 point on a share nine times in ten, but another choice of orbitals often changes a share by 10 to 60% of itself, and typically moves a centre by 0.1 eV, or by 0.3 for an early metal's d and 0.7 for a metal's p."}, "notes": ["Our DFT code projects the states on free atoms' orbitals, made orthogonal by Löwdin's method, and our own script averages over energy, so counts and shares are approximate.", "A shell's centre is the mean energy of the middle 80% of its filled states, over all its element's atoms, and its marks are the means around their 10% and 90% points. Its count includes its share of the bonds, so a formally empty shell has one too.", "Energies are from the Fermi level, and states are counted down to −12 eV, or −17 for Sc 3d, Ga 4s and Ga 4p. A shell may have gaps between its marks, so its centre is a mean and needn't be a level. Weight in a distant band can pull a mark far out, and the centre too.", "Densities of states are of both spins, and are converged to about 5%, except beside narrow peaks and in dips. Those at the Fermi level are averaged over about 0.1 eV, so beside a steep edge they take in its tail.", "The rest of the states lies in shells that aren't named, such as most elements' outer s, or in no orbital, as between the atoms. Most metals' empty p shells aren't projected on, so their neighbours' counts and shares take in part of that weight.", "The d shell of Sc is wide enough to take in part of the neighbours' states, so its weight in the filled states and at the Fermi level can be too high."], "caution": "The crystal's structure or ground state is in some doubt; see the notes after the results.", "structure": {"cell": {"a": 4.559, "c": 3.335}, "sites": [["Sc", "2e", 0, 0.5, 0.5], ["Ru", "1a", 0, 0, 0], ["Ga", "1c", 0.5, 0.5, 0]], "relaxed_in": "r²SCAN", "starting_structure": "a calculated one from the Open Quantum Materials Database"}, "values": {"filled_shells": {"Sc 3d": {"electrons_per_atom": 1.8, "centre_eV": -1.91, "lower_mark_eV": -4.4, "upper_mark_eV": -0.4}, "Ru 4d": {"electrons_per_atom": 7.5, "centre_eV": -1.96, "lower_mark_eV": -3.1, "upper_mark_eV": -1.1}, "Ga 4s": {"electrons_per_atom": 1.2, "centre_eV": -6.73, "lower_mark_eV": -7.9, "upper_mark_eV": -3.6}, "Ga 4p": {"electrons_per_atom": 2.5, "centre_eV": -2.36, "lower_mark_eV": -4.5, "upper_mark_eV": -0.6}}, "states_at_the_fermi_level_per_eV_per_atom": 0.43, "mean_states_per_eV_per_atom_in_ranges_from_the_fermi_level": {"−1.5 to 0 eV": 0.73, "−0.3 to 0 eV": 0.49, "0 to 0.3 eV": 0.35, "0 to 1.5 eV": 0.51}, "shares_at_the_fermi_level_percent": {"Sc 3d": 53, "Ga 4p": 16, "Ru 4d": 15, "Ga 4s": 1, "the rest": 14}, "states_at_the_fermi_level_per_eV_per_atom_of_its_element": {"Sc 3d": 0.46, "Ru 4d": 0.26, "Ga 4s": 0.025, "Ga 4p": 0.27}}, "ground_state": {"method": "r²SCAN", "program": "our DFT code", "energy_above_hull_meV_per_atom": 47, "magnetic_order": "none"}, "notes_on_the_results": {"notes": ["Within 1.5 eV of the Fermi level the density of states, per eV and atom and averaged over about 0.1 eV, is highest (1.50) at the lower end of that range. Within 1.5 eV of the Fermi level it is lowest (0.34) at +0.20 eV.", "The remaining notes are on the crystal's structure and ground state.", "The crystal lies 47 meV per atom above another structure of this formula, one built by analogy with a form of Sc₂RuIn, in space group P4/mmm too but with its atoms arranged differently."]}, "run_times": {"this_property": ["Our DFT code, r²SCAN single point with density of states (4 atoms, 704 k-points, 4,500-point k-mesh for the density of states): 36 s on 4 vCPUs (Intel Xeon)."]}}